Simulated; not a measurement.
{"formula": "GeO2", "space_group": "P4_2/mnm", "property": "point defect", "of": {"defect": "As on Ge's site"}, "method": {"name": "HSE06 supercell at one k-point, with the atoms held where r²SCAN left them after a search in PBEsol, and corrected for its size", "program": "VASP 6.6.1, with our DFT code for the band gap and the permittivities, and pydefect 0.10.1 for the correction", "known_error": "Twenty donors' levels were 0.13 eV from measured ones on average, but the eight deeper than 0.1 eV were 0.3 off and the worst 1.2."}, "notes": ["Charges from +1 to −1 were calculated, in a supercell of 96 atoms whose images lie 10.5 Å apart. There, at one mean-value k-point, away from Γ, VASP relaxed eight defect structures with PBEsol, and then, with r²SCAN, the best at each charge that the defect held. A relaxation stops, often at its first step in the second functional, once it is predicted to gain under 4 meV more in the first or 8 meV in the second, and that gain is counted. One that runs out of steps may have up to 50 meV left. The size correction (after Kumagai and Oba) uses a static permittivity of 10.4 to 14.1 by axis.", "Only the nearest neighbours are listed, so longer bonds may be left out.", "The remaining notes are on the crystal's structure and ground state.", "The gap in r²SCAN is typically 20 to 30% too narrow, by our tests."], "caution": "Some of these results are doubtful; see the notes after them.", "values": {"host_band_gap_eV": 3.73, "stable_charges": null, "transition_levels": [{"charges": "+1/0", "above_valence_band_eV": null, "below_conduction_band_eV": null}, {"charges": "0/-1", "above_valence_band_eV": null, "below_conduction_band_eV": null}]}, "structure": {"cell": {"a": 4.411, "c": 2.87}, "sites": [["Ge", "2a", 0, 0, 0], ["O", "4f", 0.306, 0.306, 0]], "relaxed_in": "r²SCAN", "starting_structure": "a calculated one from the Materials Project"}, "ground_state": {"method": "r²SCAN", "program": "our DFT code", "energy_above_hull_meV_per_atom": 0, "magnetic_order": "none"}, "notes_on_the_results": {"notes": ["VASP then ran HSE06 on four of the defect's structures and on the perfect cell, with the atoms held. Those are the states that were stable in r²SCAN or might become so, and the hybrid hasn't tested any other charge. The valence-band top is the perfect cell's highest level, moved by r²SCAN's step from its k-point to the true top, and the gap of 3.7 eV is HSE06's by our DFT code.", "As the Fermi level rises through the gap, the defect's charge seems to go from +1 to 0, then −1. (+1/0) isn't settled: at a charge of 0, the study in r²SCAN, with self-interaction taken out, traps its electron, and the hybrid binds it less than that study does, and by under 0.6 eV if at all, on a structure from that study. Whatever that state's energy, the charges +1 and −1 cross 3.72 eV above the valence-band top and 0.02 eV below the conduction-band bottom, so the donor level is at least that deep. (0/−1) isn't settled: at a charge of 0, the study in r²SCAN, with self-interaction taken out, traps its electron, and the hybrid binds it less than that study does, and by under 0.6 eV if at all, on a structure from that study. The charge of −1 may not be stable at all, since the state at a charge of 0 may lie lower.", "Counting from the valence-band top, the study from r²SCAN's energies, in the same gap, has (+1/0) at 3.33 eV. That study's energy at a charge of 0 isn't plain r²SCAN's, whose self-interaction tends to spread a carrier. The trapped electron's energy is taken from its orbital, as calculated in the same structure without that carrier. Not all of that study's levels are settled.", "At a charge of +1, it has 6 O at 1.83 to 1.86 Å, where Ge had 6 O at 1.88 to 1.91 Å. At a charge of −1, it has 6 O at 2.02 Å, where Ge had 6 O at 1.88 to 1.91 Å.", "With self-interaction taken out, the study in r²SCAN traps an electron 0.41 eV from the conduction-band bottom, at a charge of 0. Methods can differ by half an eV or more on such a carrier, even on one structure.", "These further numbers aren't settled. A state at a charge of 0 isn't counted, since a carrier is bound less than in r²SCAN with its self-interaction taken out. If it is counted, then by HSE06's own states, at +1, 0 and −1, (+1/0) lies 0.12 eV inside the conduction band.", "No starting structure put a second electron into the first one's distortion, so a state with two may lie lower than any here, which would deepen its level or add one.", "HSE06 often makes so wide a gap too narrow, by a few tenths of an eV or, in the widest, by over 2 eV, so levels may lie further from one edge or both than is given, and one just inside the true gap may be missed.", "The remaining notes are on the crystal's structure and ground state.", "The crystal's relaxation began in space group Pnnm with 6 atoms in the primitive cell, and ended within 0.03 Å of the higher symmetry of space group P4_2/mnm."]}, "run_times": {"this_property": ["Our DFT code, r²SCAN single point (6 atoms, 160 k-points): 4 s on 4 vCPUs (AMD EPYC).", "Our DFT code, HSE06 single point (6 atoms, 200 k-points): 8 s on 16 vCPUs (AMD EPYC).", "Our DFT code, r²SCAN single point with band energies (6 atoms, 490 k-points, bands at 4 k-points): 6 s on 4 vCPUs (AMD EPYC).", "Our DFT code, r²SCAN DFPT Γ-point phonons, permittivity and Born charges with their ground state (6 atoms, 250 k-points, further k-points of its own for the field's response): 23 s on 4 vCPUs (AMD EPYC).", "pydefect, finite-size charge corrections, 15 runs: 2 to 4 s each on 4 vCPUs (AMD EPYC), summing to 45 s.", "Its runs, timed or not, include those on the perfect crystal, and the semilocal search for the defect's structures."]}}